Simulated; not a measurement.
{"formula": "Sm3OsO7", "space_group": "Cmcm", "property": "Bader charges", "method": {"name": "r²SCAN, with Bader's analysis of the density", "program": "our DFT code", "known_error": "In our tests on ten compounds of lanthanides with 4f in the core, our DFT code's charge on the lanthanide was 0.03 to 0.08 e higher than VASP's, and no other element's differed by more."}, "notes": ["Sites are numbered by element in the order of the structure's list, and are given only where an element's atoms differ by 0.05 e or more.", "A Bader charge is not an oxidation state: in a salt it's usually smaller, and in an alloy it also counts how the atoms share the space.", "Our own script averages the atoms' charges, and gives any maximum of the density on a bond between two like atoms of a non-metal or metalloid to those atoms.", "The values leave out spin–orbit coupling.", "The remaining notes are on the crystal's structure and ground state.", "Sm is calculated as trivalent, with its 4f electrons held in the core, so their moment and levels are left out. Its PAW file is pslibrary's, regenerated with an added f projector that was set by agreement with VASP.", "Sm's empty 4f level may really lie below the conduction band, and narrow the gap.", "With spin–orbit coupling a gap in r²SCAN is usually too narrow, so it needn't be nearer the real one than the gap without.", "The ground state's values with spin–orbit coupling are our DFT code's without it, plus the changes that VASP finds in r²SCAN, since our DFT code can't add it with our PAW files that hold 4f electrons in the core.", "The magnetic orders were compared without spin–orbit coupling, which is strong on Os, and can change which is lowest.", "r²SCAN can choose the wrong magnetic order, or give one to a crystal that really has none."], "caution": "The crystal's structure or ground state is in some doubt; see the notes after the results.", "structure": {"cell": {"a": 10.755, "b": 7.398, "c": 7.473}, "sites": [["Sm", "4a", 0, 0, 0], ["Sm", "8g", 0.2252, 0.3, 0.25], ["Os", "4b", 0, 0.5, 0], ["O", "4c", 0, 0.424, 0.25], ["O", "8g", 0.1321, 0.0251, 0.25], ["O", "16h", 0.126, 0.3114, 0.5367]], "relaxed_in": "r²SCAN", "starting_structure": "a measured one from the Crystallography Open Database"}, "values": {"mean_charges_e": {"Sm": 2.21, "Os": 2.35, "O": -1.28}, "charges_of_unlike_sites_e": {"O1": -1.15, "O2": -1.42, "O3": -1.25}, "mean_basin_volumes_Å3": {"Sm": 15.2, "Os": 10.7, "O": 13.2}}, "ground_state": {"method": "r²SCAN", "program": "our DFT code", "energy_above_hull_meV_per_atom": 5, "magnetic_order_without_4f_moments": "antiferromagnetic"}, "notes_on_the_results": {"notes": ["The remaining notes are on the crystal's structure and ground state.", "The crystal lies 5 meV per atom above another structure of this formula, in space group Pna2_1.", "The ground state's band edges weren't searched for again with spin–orbit coupling, so its gap with that may be too wide.", "Without a U, the gap in r²SCAN of a compound with moments on an open d shell can be several times too narrow."]}, "run_times": {"this_property": ["Our DFT code, r²SCAN single point with Bader charges (44 atoms, 75 k-points, spin-polarised): 44 s on 16 vCPUs (AMD EPYC)."]}}